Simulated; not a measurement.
{"material": "amorphous Zn₇₇In₁₃Si₁₀ oxide", "nominal_atomic_percent": {"In": 6.0, "O": 53.81, "Si": 4.62, "Zn": 35.57}, "how_its_cells_were_made": "The learned potential PET-MAD-S 1.6 cooled 6 melts of about 100 atoms (starting temperature 2500 to 2800 K) at 54 to 180 K/ps, with its pressure corrected to DFT's, to 45% of their starting temperature, and then to 300 K in a few ps. VASP, in r²SCAN+rVV10 without spin, then relaxed each glass's atoms and volume at 0 K. Springs kept the hot anions from pairing. So fast a quench leaves more disorder than a real glass has, and the composition may really crystallise or unmix.", "cells": 6, "density": {"method": "The volume that VASP's r²SCAN+rVV10 gave after the learned potential's quench.", "known_error": "It was 4% from the measured density (root mean square) in 45 oxide glasses and dense films.", "g_per_cm3": 5.32}, "thermal_conductivity": {"method": "Calculated by the harmonic theory of Allen and Feldman, in r²SCAN+rVV10 without spin, by our plane-wave PAW DFT code. That relaxed each cell's atoms again at its volume, to 0.003 eV/Å, and found its force constants by perturbation theory, at 500 eV and Γ. They were interpolated to 4×4×4 wavevectors, with the long-ranged forces of the Born charges. A mode's diffusivity sums its couplings to the others by the heat flux, and we gave that sum's delta function a Gaussian's standard deviation of 0.98 to 1 meV, which is four spacings of the lower half of the modes. The modes have Bose–Einstein statistics, and the structure is frozen at every temperature. Anharmonicity, the long free paths of sound waves, any electrons' heat and a film's interfaces are left out.", "known_error": "It usually reads low, and it failed its check on films. For about 55 bulk oxide glasses at room temperature, it gave a median 0.8 of the measured value, and 0.65 to 1.1 for eight in ten. About a quarter of those were measured as diffusivities, which we multiplied by our own heat capacities. For 19 oxide and nitride films the median was 0.8 too, but that range was 0.5 to 1.6, and it predicted the changes between one laboratory's films no better than assuming none. In–Zn and In–Ga–Zn oxides read 0.45 to 0.75, and no oxide of Hf or Zr could be checked. Other temperatures are nearly unchecked, and the cold values can be much lower still, as Si₃N₄'s was at 100 K.", "numerical_tests": "In tests on three to fourteen oxide cells each, other k-points, a higher cutoff or HSE06 moved the value at 300 K by under 2%. Twice the atoms moved Al₂O₃'s by 2%, and SiO₂'s by −1 ± 8%. VASP's force constants, with our own sum, agreed within 3% in two cells.", "at_300_k_w_per_m_k": 0.706, "its_standard_error_over_the_cells": 0.01, "by_cell_at_300_k_w_per_m_k": {"1": 0.691, "2": 0.711, "3": 0.738, "4": 0.725, "5": 0.714, "6": 0.655}, "thermal_diffusivity_at_300_k_mm2_per_s": 0.274, "by_temperature_w_per_m_k": {"100 K": 0.437, "150 K": 0.549, "200 K": 0.623, "250 K": 0.672, "300 K": 0.706, "400 K": 0.746, "500 K": 0.768, "600 K": 0.781}}, "minimum_thermal_conductivity": {"method": "Cahill and Pohl's formula, for comparison, with the speeds of sound from Voigt's averages of VASP's r²SCAN+rVV10 elastic constants. For those a learned potential proposed how the ions follow a strain.", "known_error": "For about 75 oxides and nitrides, the value at 300 K was a median 1.0 times the measured one, and 0.7 to 1.6 for eight in ten. Such cells' Young's moduli average about a fifth under the measured ones, so the speeds are probably a tenth low.", "longitudinal_and_transverse_speeds_km_per_s": [5.12, 2.51], "at_300_k_w_per_m_k": 0.93, "at_high_temperature_w_per_m_k": 1.0}, "thermodynamics": {"method": "Our harmonic sums over the same r²SCAN+rVV10 modes of our DFT code, at constant volume.", "known_error": "They weren't checked against measurements. They leave out anharmonicity, expansion, the glass transition and the configurational entropy.", "heat_capacity_j_per_g_k": {"100 K": 0.228, "150 K": 0.322, "200 K": 0.393, "250 K": 0.445, "300 K": 0.484, "400 K": 0.532, "500 K": 0.56, "600 K": 0.578}, "vibrational_entropy_at_300_k_j_per_k_and_mole_of_atoms": 22.3, "zero_point_energy_mev_per_atom": 64.0}, "vibrations": {"method": "Our sums over the same harmonic r²SCAN+rVV10 modes and Allen–Feldman diffusivities of our DFT code, with the cells pooled. A participation ratio is 1 where all atoms share a mode's energy equally.", "known_error": "They weren't checked against measurements. In four cells of various glasses, VASP's wavenumbers agreed within about 5 cm⁻¹ (root mean square). So small a cell describes the lowest band poorly, and overstates a localised mode's participation ratio.", "columns": ["per cent of the modes", "their mean diffusivity in mm²/s", "per cent of the conductivity at 300 K", "their mean participation ratio at Γ", "per cent of the infrared intensity at Γ, by the Born charges of every cell"], "by_wavenumber_per_cm": {"0 to 100": [12.6, 0.481, 28.3, 0.3, 1.2], "100 to 200": [23.2, 0.356, 37.3, 0.36, 4.5], "200 to 300": [14.0, 0.208, 12.2, 0.35, 8.7], "300 to 400": [11.5, 0.142, 6.1, 0.23, 20.7], "400 to 500": [13.5, 0.195, 8.5, 0.25, 27.3], "500 to 600": [12.9, 0.176, 6.2, 0.22, 12.6], "600 to 700": [6.1, 0.085, 1.2, 0.09, 4.1], "700 to 800": [0.6, 0.016, 0.0, 0.03, 0.8], "800 to 900": [2.5, 0.023, 0.1, 0.04, 6.4], "900 to 1000": [2.7, 0.065, 0.2, 0.05, 11.1], "1000 to 1100": [0.6, 0.049, 0.0, 0.03, 2.5]}}, "dielectric_response": {"method": "Perturbation theory in r²SCAN+rVV10 by our DFT code, on a shifted 2×2×2 mesh, with the ions' part from the harmonic modes at Γ. One soft mode can dominate that part in a cell, so these are medians over every cell.", "known_error": "These weren't themselves checked against measurements. In 356 oxide cells both constants were a median 2% above those of a method in VASP, whose static constant erred by about 25% against measured oxides. That one was 1.6 to 1.8 times too high for five of nine films with much La or Zr, and only 0.4 to 0.6 of the four highest measured constants, those of Nb₂O₅, SrTa₂O₆, LaLuO₃ and a bismuth borate.", "electronic_dielectric_constant": 3.95, "static_dielectric_constant": 11.8, "mean_born_charges_e": {"In": 3.11, "O": -2.0, "Si": 3.17, "Zn": 2.09}}, "notes_on_the_results": {"remarks": ["1 of the 6 melts showed Bragg peaks at first, and ended amorphous only when cooled again, faster."]}, "run_times": ["r²SCAN+rVV10 relaxation, perturbation theory with a field and Allen–Feldman sums in our DFT code, 6 runs (97 to 102 atoms): 532 to 877 s each on 16 vCPUs (AMD EPYC)."]}